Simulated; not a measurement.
{"molecule": "SiCl2(NiPr2)", "what": "The cross section and rate for the ionisation of dichloro(diisopropylamido)silicon by electrons, with its polarisability, in the gas", "formula": "C6H14Cl2NSi", "ligands": {"NiPr2": "diisopropylamido"}, "about": "Each species is calculated as one molecule in vacuum, in its lowest form found. Molecules are chosen to fill series, and some have never been made.", "series": ["The ions of MCl2(NiPr2), in the gas", "The ions of Si(NiPr2)X2, in the gas", "The ions of SiCl2X, in the gas", "The ions of SiClₙ(NiPr2), in the gas"], "method": {"structure": "The lowest form found of the neutral, a doublet, from starts that the learned potential OrbMol-v2 proposed. It was relaxed in ωB97X-D3(BJ), in PySCF.", "cross_section": "The binary-encounter-Bethe (BEB) model of Kim and Rudd (Phys. Rev. A 50, 3954), a formula with no fitted constant, on the binding and kinetic energies of Hartree–Fock orbitals from PySCF 2.15.1. Those are in def2-TZVP. The level with the largest share (94%) of the orbital that ωB97X-D3(BJ)'s ion lacks is moved to ωB97M-V's vertical ionisation energy, as is any that lies above that, and the others keep Hartree–Fock's energies, which are often too deep. The rates depend strongly on those levels, so they're rougher than the peak. It's the total over all the ions that a collision gives, but leaves out excitation followed by autoionisation. Orbitals of like energies are listed together. Atoms beyond Ne have that basis uncontracted, and SBKJC core potentials, after Huo and Kim (Chem. Phys. Lett. 319, 576). Ionisation from those cores is left out.", "on_G₀W₀'s_levels": "The same sum, on ωB97X-D3(BJ)'s orbitals in that basis, with their binding energies from PySCF's G₀W₀ (density-fitted, by analytic continuation), and with no level moved. Each estimates a band of the photoelectron spectrum, without spin–orbit coupling, though beyond about 20 eV a real band often breaks up into satellites. Levels that DFT puts deeper than 40 eV only keep DFT's energies, and are marked so. A level's make-up is Löwdin's, in the free atoms' orbitals. Each spin has levels of its own, which only roughly stand for the ion's multiplets.", "dipole_and_polarisability": "ωB97M-V without its VV10 term, in PySCF, with all electrons in x2c-TZVPPall and diffuse functions. The polarisability is the electronic part alone, from the dipole in small static fields."}, "checks_against_measurements": ["On 13 measured peak cross sections of main-group molecules (etchants, CO2 and halides of Si, Ga, Ge and Sn), BEB on Hartree–Fock's levels is off by a mean of 1.54 Å² (20.6%), and it misses the limits that were set beforehand (20% in values, 50% in their differences, and 85% of those with the right sign). Its mean signed error is -9.8%, and its largest is 3.71 Å². Its differences between related molecules are 38% off, and 10 of the 11 that are clearly not zero have the right sign. On those 13, BEB on G₀W₀'s levels is off by 22.7%, and misses the limits too. On 7 more (alcohols, oxides of nitrogen and C2H2), which are too few to judge, the two are off by 12.5% and 20.6%, or 16.1% and 19.5% with a rough value for SiMe4.", "The rates, and the cross sections away from the peak, aren't checked.", "On 240 measured photoelectron bands up to 20 eV, of 50 small closed-shell molecules with no metal (matched in order), G₀W₀ is off by a mean of 0.24 eV (1.6%) and at most 1.0 eV, which passes the limit of 3% that was set beforehand. On 58 measured first bands of closed shells, many with heavy atoms, G₀W₀ is off by a mean of 0.15 eV (1.3%) and at most 0.5 eV, which passes the limit of 3% that was set beforehand. Radicals' aren't checked.", "On 16 measured polarisabilities (of hydrides, halides, three metallocenes and OsO4), ωB97M-V is off by a mean of 0.31 Å³ (3.6%), which passes the limit of 6% that was set beforehand, as do its trends. It had no case like this one, so this counts as unchecked."], "vertical_ionisation_energy_eV": {"ωB97M-V": 7.45, "PBE0-D3(BJ)": 7.51, "r²SCAN-D4": 7.43, "B2GP-PLYP-D3(BJ)": 7.41}, "Hartree–Fock_orbitals_[binding_eV,kinetic_eV,electrons]": [[8.9, 29.3, 1, "moved to the ionisation energy"], [10.1, 42.3, 1], [10.9, 37.4, 1], [12.1, 27.9, 2], [12.4, 28.3, 2], [12.7, 24.7, 2], [13.0, 31.4, 2], [13.2, 26.6, 1], [13.3, 33.8, 1], [13.4, 29.4, 3], [13.7, 24.8, 1], [13.9, 30.7, 4], [14.4, 25.1, 1], [14.8, 26.6, 7], [15.5, 28.0, 2], [15.9, 26.7, 2], [16.4, 27.5, 3], [16.7, 29.4, 1], [17.0, 25.2, 2], [17.9, 26.1, 2], [18.8, 28.2, 2], [21.3, 33.7, 2], [22.6, 34.4, 2], [25.6, 34.9, 4], [27.3, 39.1, 2], [29.0, 31.0, 1], [29.1, 34.8, 1], [29.3, 20.0, 1], [29.6, 16.3, 1], [30.1, 14.1, 2], [33.3, 43.2, 2], [305.8, 435.9, 12], [423.3, 601.8, 2]], "BEB_cross_section_Å²": {"8 eV": 0.0766, "10 eV": 0.365, "12 eV": 0.781, "15 eV": 2.72, "20 eV": 8.53, "30 eV": 17.2, "50 eV": 24.5, "70 eV": 26.1, "100 eV": 25.4, "200 eV": 20.0, "500 eV": 11.7, "1000 eV": 7.03}, "its_peak": {"eV": 74, "Å²": 26.1}, "BEB_rate_coefficient_for_Maxwellian_electrons_m³_per_s": {"kT = 2 eV": {"value": 6.2e-16, "with_the_methods'_highest_and_lowest_ionisation_energies": [6e-16, 6.3e-16]}, "kT = 3 eV": {"value": 4.6e-15, "with_the_methods'_highest_and_lowest_ionisation_energies": [4.5e-15, 4.6e-15]}, "kT = 5 eV": {"value": 3.1e-14, "with_the_methods'_highest_and_lowest_ionisation_energies": [3.1e-14, 3.1e-14]}, "kT = 10 eV": {"value": 1.7e-13, "with_the_methods'_highest_and_lowest_ionisation_energies": [1.7e-13, 1.7e-13]}}, "on_G₀W₀'s_levels": {"G₀W₀_levels_[binding_eV,kinetic_eV,electrons,make-up]": [[7.9, 29.2, 1, "26% Si 3p, 22% N 2p"], [9.1, 42.2, 1, "59% N 2p"], [9.7, 39.1, 1, "46% N 2p"], [11.3, 28.4, 2, "72% Cl 3p"], [11.6, 28.5, 2, "63% Cl 3p"], [11.8, 25.1, 2, "88% Cl 3p"], [12.1, 31.9, 2, "42% C 2p, 31% H 1s"], [12.4, 33.8, 2, "70% C 2p, 24% H 1s"], [12.5, 24.1, 1, "65% Cl 3p"], [12.6, 29.0, 2, "44% Cl 3p, 30% C 2p"], [12.7, 25.2, 1, "52% Cl 3p, 24% C 2p"], [13.0, 31.7, 4, "49% C 2p, 28% H 1s"], [13.6, 26.0, 1, "50% Cl 3p, 20% C 2p"], [13.9, 27.4, 6, "47% C 2p, 30% H 1s"], [14.0, 23.9, 1, "54% Cl 3p, 20% C 2p"], [14.5, 28.7, 2, "69% C 2p, 27% H 1s"], [14.8, 27.7, 2, "47% C 2p, 24% H 1s"], [15.2, 28.4, 4, "60% C 2p, 22% H 1s"], [15.8, 26.1, 2, "46% C 2p, 20% Cl 3p"], [16.5, 26.2, 2, "47% C 2p"], [17.2, 29.7, 2, "42% C 2p"], [19.0, 33.6, 2, "22% C 2p, 20% H 1s"], [20.3, 34.9, 2, "28% C 2s, 26% H 1s"], [22.6, 35.8, 4, "48% C 2s, 33% H 1s"], [23.7, 40.0, 2, "38% C 2s, 22% H 1s"], [24.9, 17.6, 2, "74% Cl 3s"], [25.1, 34.6, 2, "53% C 2s"], [25.4, 14.3, 2, "77% Cl 3s"], [28.2, 43.5, 2, "38% N 2s, 30% C 2s"], [279.9, 435.5, 12, "99% C 1s", "DFT's"], [392.3, 601.3, 2, "100% N 1s", "DFT's"]], "BEB_cross_section_Å²": {"8 eV": 0.0142, "10 eV": 0.353, "12 eV": 0.982, "15 eV": 4.0, "20 eV": 10.9, "30 eV": 20.6, "50 eV": 28.3, "70 eV": 29.7, "100 eV": 28.6, "200 eV": 22.3, "500 eV": 12.8, "1000 eV": 7.72}, "its_peak": {"eV": 70, "Å²": 29.7}, "BEB_rate_coefficient_for_Maxwellian_electrons_m³_per_s": {"kT = 2 eV": 7.4e-16, "kT = 3 eV": 5.9e-15, "kT = 5 eV": 3.9e-14, "kT = 10 eV": 2.1e-13}, "agreement": "Its first level, at 7.88 eV, is 6% above ωB97M-V's vertical ionisation energy. Its peak is 14% above that on Hartree–Fock's levels, and its rate at kT = 3 eV is 28% above theirs."}, "in_ωB97M-V": {"dipole_moment_D": 3.29, "mean_polarisability_Å³": 20.7}, "atoms_in_ωB97X-D3(BJ)_Å": "Si 0.000 0.000 0.000; Cl -1.655 1.205 0.256; Cl 1.639 1.115 0.619; C -1.787 -1.282 2.751; C -1.299 -2.046 1.519; C -2.406 -2.273 0.486; N -0.097 -1.427 0.928; C 1.146 -2.230 0.964; C 1.632 -2.435 2.399; C 1.015 -3.543 0.188; H -0.970 -1.164 3.479; H -2.154 -0.281 2.484; H -2.610 -1.829 3.238; H -0.981 -3.041 1.865; H -3.246 -2.823 0.940; H -2.027 -2.859 -0.364; H -2.799 -1.320 0.102; H 1.915 -1.631 0.449; H 0.918 -3.034 2.987; H 1.765 -1.464 2.900; H 2.596 -2.967 2.406; H 0.282 -4.224 0.650; H 0.700 -3.350 -0.848; H 1.983 -4.069 0.164", "run_times": ["ωB97X-D3(BJ) relaxations of a neutral species, with its vibrations, and its single points in four functionals and with spin–orbit coupling, and its ions at that structure, its Hartree–Fock orbitals and its dipole in small fields, in PySCF (24 atoms): 2,242 s on 16 vCPUs (AMD EPYC).", "ωB97X-D3(BJ) single points of a neutral and its cation, with the neutral's Hartree–Fock orbitals and G0W0 levels, in PySCF (24 atoms): 422 s on 16 vCPUs (Intel Xeon)."]}